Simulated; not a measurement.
{"formula": "HoCoO3", "space_group": "Pnma", "property": "relaxed structure and ground state", "method": {"name": "r²SCAN0", "program": "our DFT code", "in_general": "The crystal is relaxed with density functional theory in our DFT code, a plane-wave PAW code, using r²SCAN0, a hybrid of r²SCAN with a quarter of exact exchange, with spin. DFT starts from a learned potential's guess (PET-MAD or PET-OMat) where that lies near the starting structure, and from the starting structure too where the guess goes far. A few collinear magnetic orders are tried wherever a moment survives, and the relaxation keeps the starting symmetry unless such an order lowers it. All this is at 0 K, for perfectly ordered crystals, without zero-point energy, spin–orbit coupling, a Hubbard U or long-range dispersion forces. Here r²SCAN relaxes each crystal first and searches its magnetic orders. r²SCAN0 then relaxes it again on a coarser k-mesh, and its energy is corrected to the usual mesh by the change that r²SCAN shows between the two. In HSE06, where we tested it, that leaves an error of about 2 meV per atom in an insulator, and up to 20 in a metal. Where both functionals give a crystal no moments and a gap of over 0.15 eV, and r²SCAN shows that the coarser mesh displaces its structure, that is corrected in the same way.", "caveats": ["Here k is in the reciprocal axes of the conventional cell. r²SCAN0 is meant for wide gaps. In our tests, those that it put under 5 eV were 0.8 eV too wide on average.", "Holding 4f in the core can leave false steps in formation energy against La and Lu, which keep it in the valence. We haven't measured them in r²SCAN0. A frozen 4f shell overstates the lanthanides' contraction. In our r²SCAN tests against measured cells, insulators' volumes were typically 2% too large with Pr or Nd and 1 to 2% too small with Dy to Tm, against 0.5% too large with Y, La or Lu.", "The hcp Co that was compared keeps the crystal's symmetry. In our tests in HSE06, a state of its d orbitals with lower symmetry lay up to 0.11 eV per atom below that, though still above fcc Co.", "If this gap lies between the filled and the empty d levels of Co, a hybrid may overstate it, since in pyrite HSE06 sets such levels over 1 eV farther apart than GW does (Zhang and Jiang, 2021, Front. Chem. 9, 747972).", "Our PAW files hold the 4f electrons of Ho in the core, as those of a trivalent ion, so its 4f moments and levels are left out unless a method treats that shell by name."]}, "notes": ["Ho is calculated as trivalent, with its 4f electrons held in the core, so their moment and levels are left out. Its PAW file is pslibrary's, regenerated by Quantum ESPRESSO 7.5's atomic code with an added f projector that was set by agreement with VASP.", "Holding 4f in the core can leave false steps in formation energy against La and Lu, which keep it in the valence. We haven't measured them in r²SCAN0. A frozen 4f shell overstates the lanthanides' contraction. In our r²SCAN tests against measured cells, insulators' volumes were typically 2% too large with Pr or Nd and 1 to 2% too small with Dy to Tm, against 0.5% too large with Y, La or Lu.", "The hcp Co that was compared keeps the crystal's symmetry. In our tests in HSE06, a state of its d orbitals with lower symmetry lay up to 0.11 eV per atom below that, though still above fcc Co."], "values": {"volume_Å3_per_atom": 9.89, "density_g_per_cm3": 9.12, "formation_energy_eV_per_atom": -2.77, "band_gap_eV": 4.6, "least_direct_gap_eV": 4.63, "magnetic_order_without_4f_moments": "none"}, "structure": {"cell": {"a": 5.339, "b": 7.289, "c": 5.085}, "sites": [["Ho", "4c", 0.0679, 0.25, 0.4823], ["Co", "4a", 0, 0, 0], ["O", "4c", 0.4745, 0.25, 0.5958], ["O", "8d", 0.2007, 0.5487, 0.6962]], "relaxed_in": "r²SCAN0", "starting_structure": "a measured one from the Crystallography Open Database", "before_relaxation": {"space_group": "Pnma", "cell": {"a": 5.416, "b": 7.375, "c": 5.144}, "sites": [["Ho", "4c", 0.068, 0.25, 0.482], ["Co", "4a", 0, 0, 0], ["O", "4c", 0.4747, 0.25, 0.5957], ["O", "8d", 0.1999, 0.5485, 0.6952]]}}, "measured": ["Measured at an unlisted temperature: a = 5.416 Å, b = 7.375 Å and c = 5.144 Å (Alonso et al., Journal of Materials Chemistry 16, 1555, 2006; COD 7221402). The relaxed volume is 3.7% smaller. In the measured cell, the relaxed fractional coordinates put every atom within 0.01 Å of its measured place."], "notes_on_the_results": {"notes": ["Relaxed HoCoO₃: space group Pnma, 20 atoms in the primitive cell, 9.89 Å³ per atom, 9.12 g/cm³", "Neighbours: Ho has 8 O at 2.20 to 2.54 Å [1 more O at 2.98 Å]. Co has 6 O (2 at 1.89, 2 at 1.91 and 2 at 1.92 Å) [CoO₆ octahedron]. O1 has 2 Co at 1.89 Å (149° apart) and 2 Ho at 2.20 and 2.25 Å. O2 has 2 Co at 1.91 and 1.92 Å (149° apart) and 3 Ho (1 at 2.24, 1 at 2.41 and 1 at 2.54 Å). The shortest Ho–Co distance is 2.94 Å, Ho–Ho 3.56 Å and Co–Co 3.64 Å.", "Formation energy: −2.770 eV per atom, from hcp Ho (space group P6_3/mmc, with weak ferromagnetic 5d moments in r²SCAN0), hcp Co (space group P6_3/mmc, antiferromagnetic in the lowest state that our search found in r²SCAN0, unlike the real metal) and O₂ molecules.", "Magnetism: no moments. Ho's 4f moment is left out, since its 4f electrons are held in the core. No lower state with moments came from a search in r²SCAN, or from a start with high spins in r²SCAN0.", "r²SCAN had relaxed the crystal to 10.08 Å³ per atom.", "Band gap (r²SCAN0): 4.60 eV, indirect, from a point near k = (0, 0.17, 0.17) to Γ. At their nearest, the two edges' k-points lie 0.25 Å⁻¹ apart. The least direct gap is 4.63 eV, at a point near k = (0, 0.1, 0). If this gap lies between the filled and the empty d levels of Co, a hybrid may overstate it, since in pyrite HSE06 sets such levels over 1 eV farther apart than GW does (Zhang and Jiang, 2021, Front. Chem. 9, 747972). On this structure r²SCAN's gap is 1.06 eV, and direct. Here k is in the reciprocal axes of the conventional cell. r²SCAN0 is meant for wide gaps. In our tests, those that it put under 5 eV were 0.8 eV too wide on average."]}, "run_times": {"this_calculation": ["Our DFT code, r²SCAN single point, 9 runs (20 atoms): from 5 s (36 k-points, light settings) to 41 s (54 k-points, spin-polarised) on 4 vCPUs, summing to 3.4 min.", "Our DFT code, r²SCAN single point, 10 runs (spin-polarised): from 12 s (20 atoms, 192 k-points) to 52 s (40 atoms, 48 k-points, light settings) on 16 vCPUs, summing to 4.5 min.", "Our DFT code, r²SCAN relaxation, 5 runs (20 atoms): from 12 s (200 k-points, 5 steps) to 86 s (200 k-points, spin-polarised, 5 steps) on 16 vCPUs (AMD EPYC), summing to 3.2 min.", "Our DFT code, r²SCAN0 single point, 5 runs (20 atoms, 36 k-points): from 76 s to 11 min (spin-polarised) on 16 vCPUs, summing to 40 min.", "Our DFT code, PBEsol+U single point, 8 runs (20 atoms, 18 k-points, spin-polarised): 9 to 19 s each on 4 vCPUs (AMD EPYC), summing to 2.0 min.", "Our DFT code, PBEsol+U search for the lowest filling of the orbitals, 2 runs (20 atoms, 18 k-points, spin-polarised, light settings): 90 s to 3.2 min each on 4 vCPUs (AMD EPYC).", "Our DFT code, r²SCAN0 relaxation, 3 runs (20 atoms, 36 k-points): from 6.0 min (6 steps) to 74 min (spin-polarised, 15 steps) on 16 vCPUs, summing to 2.0 h.", "Our DFT code, r²SCAN single point with band energies (20 atoms, 54 k-points, bands at 80 k-points): 11 s on 16 vCPUs (Intel Xeon).", "Our DFT code, r²SCAN single point with band energies (20 atoms, 54 k-points, bands at 16 k-points): 18 s on 4 vCPUs (Intel Xeon).", "Our DFT code, r²SCAN0 single point with band energies (20 atoms, 90 k-points, bands at 4 k-points): 3.5 min on 16 vCPUs (AMD EPYC).", "Together these used 47 vCPU-hours."]}}